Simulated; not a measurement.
{"formula": "LaNi2Si2N", "space_group": "I4/mmm", "property": "electric field gradients and quadrupole couplings", "method": {"name": "r²SCAN", "program": "our DFT code", "known_error": "In our tests on 74 crystals, 83 quadrupole couplings of various elements lay typically 10% from the measured ones, and within 25% four times in five, though small ones can be far off."}, "notes": ["The gradients are for atoms at rest. Vzz is the tensor's principal value of largest size. A coupling is the size of eQVzz/h, for the isotope's tabulated quadrupole moment Q (Stone, IAEA, INDC(NDS)-0833, 2021).", "The gradient at Ni is less sure than the known error says. In our repeats of gradients over 0.3 × 10²¹ V/m² that passed our other checks, our DFT code's and VASP's sizes differed by over a quarter at 17 of 48 sites of Ni and 12 of 44 of Ir, against 4% of all others."], "caution": "Some of these results are doubtful; see the notes after them.", "structure": {"cell": {"a": 3.833, "c": 11.746}, "sites": [["La", "2a", 0, 0, 0], ["Ni", "4d", 0, 0.5, 0.25], ["Si", "4e", 0, 0, 0.3517], ["N", "2b", 0, 0, 0.5]], "relaxed_in": "r²SCAN", "starting_structure": "a calculated one, made by putting other elements into a structure from the Materials Project or the Crystallography Open Database and relaxing it with the learned potential PET-OMat"}, "values": {"sites": {"La": {"Vzz_1e21_V_per_m2": 1.07, "asymmetry": 0.0, "isotope": "139La", "quadrupole_coupling_size_MHz": 5.32, "highest_NQR_line_MHz": 1.14}, "Ni": {"Vzz_1e21_V_per_m2": -3.22, "asymmetry": 0.0, "isotope": "61Ni", "quadrupole_coupling_size_MHz": 12.6, "highest_NQR_line_MHz": 6.3}, "Si": {"Vzz_1e21_V_per_m2": 0.25, "asymmetry": 0.0}, "N": {"Vzz_1e21_V_per_m2": 0.28, "asymmetry": 0.0, "Vzz_axis": "along c (towards a neighbouring Si)", "isotope": "14N", "quadrupole_coupling_size_MHz": 0.137, "highest_NQR_line_MHz": 0.103}}}, "ground_state": {"method": "r²SCAN", "program": "our DFT code", "energy_above_hull_meV_per_atom": 25, "magnetic_order": "none"}, "notes_on_the_results": {"notes": ["By Löwdin's projections, N's p orbital along the axis of Vzz holds 1.42 electrons, and the two across it 1.47 each on average. These counts move charge from anions to cations, so they compare only between sites with like neighbours, and to about 0.03 electron. In our tests an imbalance of under 0.2 electron followed the gradient poorly.", "At La, Ni and Si, a coarser mesh of k-points may change the gradient by up to a quarter, or by 0.04 × 10²¹ V/m² where it is small."]}, "run_times": {"this_property": ["Our DFT code, r²SCAN single point with electric field gradients (6 atoms, 4,608 k-points): 15 s on 16 vCPUs (AMD EPYC).", "Our DFT code, r²SCAN single point with electric field gradients (6 atoms, 2,304 k-points): 16 s on 4 vCPUs (AMD EPYC).", "Our DFT code, r²SCAN single point (6 atoms, 972 k-points): 9 s on 4 vCPUs (AMD EPYC).", "Together these used 5.7 vCPU-minutes."]}}